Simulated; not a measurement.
{"material": "NbS on SiGe(001)", "family": "metallic compounds on silicon and germanium", "design": {"semiconductor": "SiGe", "face": "(001)", "contact": "NbS"}, "name": "NbS on SiGe(001)", "semiconductor": "SiGe", "semiconductor_face": "(001)", "contact": "NbS", "contact_structure": "relaxed from COD 1539266", "contact_space_group": "P6_3/mmc", "spin": "none, so any magnetic order is left out", "terminating_element": null, "segregated_element": null, "method": "Periodic cells of alternating semiconductor and contact, each with two interfaces and its own orientation of the contact, which takes the strain. The learned potential PET-MAD chose each cell's endings and arrangement. Our DFT code then relaxed all but the semiconductor's middle in r²SCAN (PAW, 480 eV). A barrier joins r²SCAN's Fermi level to the bulk's HSE06 band edges through the electrostatic potential in that middle, with spin–orbit coupling in the valence edge. It and the interface energy are means of the cell's two interfaces. The interface energy is against the bulk semiconductor and the strained contact, whose strain energy is the learned potential's, at the chemical potentials given, which are in the middle of any range that is left free, and against the pure element for any added atoms. That with no reservoir has each cell at the potentials that favour it least, of those that the two crystals allow. A relaxation has settled once its forces are under 0.12 eV/Å and the next step promises under 0.03 eV, or once they are under 0.35 eV/Å and two steps have gained under 0.03 eV.", "check_against_measurements": {"summary": "This method failed its comparison with measurements on such contacts. Against published barriers of 12 compound contacts on Si and Ge, half of them sputtered nitrides and most with one reading, it was 0.30 eV off (root mean square). The difference between two contacts was 0.36 eV off, which is worse than the 0.26 eV of predicting none, and had the right sign in only 7 of 18 pairs that differ by 0.2 eV or more. Three of the nitrides, including the worst miss, had an amorphous layer at the interface, which the calculation lacks, but it fails without them too. SiGe and interface energies are unchecked. So these values are this method's, and aren't known to be a real contact's.", "properties": {}}, "notes": ["every interface is clean and at 0 K; the search lets the outer 3 to 4 Å of each crystal mix, which for a reactive metal can take up most or all of the contact, as that may be only 11 Å thick", "the search is short and can miss the lowest arrangement, and the barriers have no image lowering or band bending", "the k-mesh is shifted to leave out the zone's centre, so states at a band's very edge aren't sampled; a negative barrier means that the Fermi level lies in the band, and its size is rough", "VASP supplied the band edges' small steps from the k-mesh to the true extrema, and the spin–orbit shift", "SiGe is an ordered crystal, which stands for the alloy with equal parts"], "caution": "Some of these results are doubtful; see the notes after them.", "electron_barrier_eV": 0.43, "hole_barrier_eV": 0.6, "hse06_band_gap_eV": 1.03, "interface_energy_J_per_m2": 0.55, "interface_energy_with_no_reservoir_J_per_m2": 1.74, "values_are": "means over the cells", "cells_without_a_result": 0, "barrier_standard_error_eV": 0.2, "barrier_standard_error_is": "from these cells' scatter", "chemical_potentials_against_the_elements_eV": {"Si": 0.01, "Ge": 0.01, "Nb": -1.07, "S": -1.07}, "cells": [{"contact_face": "(0001)", "contact_strains_percent": [0.9, -2.9], "area_angstrom2": 46.1, "formula": "Ge24Nb25S31Si25", "electron_barrier_eV": 0.63, "hole_barrier_eV": 0.4, "interface_energy_J_per_m2": 0.44, "rough_electron_barriers_at_the_semiconductors_upper_and_lower_faces_from_the_field_in_its_middle_eV": [0.97, 0.3], "k_mesh": [6, 4, 1], "largest_force_eV_per_angstrom": 0.069, "relaxation_settled": true, "thickest_mixed_layer_angstrom": 0.2, "contact_atoms": 56, "contact_atoms_over_3.6_angstrom_from_the_semiconductors": 48, "structure_from_the_learned_potential": {"lattice_angstrom": [[3.921, 3.921, 0.0], [-7.841, 3.921, 0.0], [2.103, 0.484, 43.043]], "species": ["Nb", "Nb", "Nb", "Nb", "Nb", "S", "S", "S", "S", "S", "Si", "Si", "S", "Ge", "Ge", "Ge", "Si", "Si", "Si", "Ge", "Ge", "Ge", "Si", "Si", "Si", "Ge", "Ge", "Ge", "Si", "Si", "Si", "Ge", "Ge", "Ge", "Si", "Si", "Si", "Ge", "Ge", "Ge", "Si", "Si", "Si", "Ge", "Ge", "Ge", "Si", "Si", "Si", "Ge", "Ge", "Ge", "Si", "Si", "Si", "Ge", "Ge", "Ge", "Si", "Si", "S", "S", "S", "S", "S", "Nb", "Nb", "Nb", "Nb", "Nb", "S", "S", "S", "S", "S", "Nb", "Nb", "Nb", "Nb", "Nb", "S", "S", "S", "S", "S", "Nb", "Nb", "Nb", "Nb", "Nb", "S", "S", "S", "S", "S", "Nb", "Nb", "Nb", "Nb", "Nb", "S", "S", "S", "S", "S"], "cartesian_positions_angstrom": [[3.165, 3.234, -15.632], [0.124, 2.57, -15.62], [-2.233, 4.778, -15.61], [-5.269, 4.124, -15.601], [-3.029, 1.729, -15.578], [-2.772, 6.668, -14.151], [-1.188, 1.172, -14.096], [1.909, 1.96, -14.018], [-0.424, 4.283, -13.99], [-3.556, 3.565, -13.963], [-0.76, 3.909, -11.753], [-3.184, 3.931, -11.735], [-7.783, 3.927, -11.554], [-0.009, 5.877, -10.496], [-0.051, 1.948, -10.397], [-3.867, 5.91, -10.386], [1.958, 1.97, -9.062], [-2.015, 1.908, -9.018], [-1.91, 5.934, -9.004], [-1.958, 3.918, -7.658], [-5.88, 3.957, -7.622], [1.961, 3.896, -7.62], [-3.91, 3.933, -6.248], [0.001, 0.002, -6.237], [-0.011, 3.91, -6.246], [-3.921, 5.881, -4.852], [0.0, 1.96, -4.852], [-3.921, 1.96, -4.852], [-1.96, 1.96, -3.465], [-1.96, 5.881, -3.465], [1.96, 1.96, -3.465], [-1.96, 3.921, -2.079], [-5.881, 3.921, -2.079], [1.96, 3.921, -2.079], [0.0, 0.0, -0.693], [0.0, 3.921, -0.693], [-3.921, 3.921, -0.693], [0.0, 1.96, 0.693], [-3.921, 1.96, 0.693], [-3.921, 5.881, 0.693], [-1.96, 5.881, 2.079], [1.96, 1.96, 2.079], [-1.96, 1.96, 2.079], [-5.881, 3.921, 3.465], [1.96, 3.921, 3.465], [-1.96, 3.921, 3.465], [0.0, 3.921, 4.852], [-3.921, 3.921, 4.852], [0.0, 0.0, 4.852], [-3.981, 1.956, 6.238], [-3.858, 5.882, 6.236], [0.002, 1.959, 6.258], [-2.033, 2.015, 7.607], [-5.805, 5.823, 7.61], [-1.961, 5.878, 7.746], [1.968, 3.921, 8.912], [-2.258, 3.885, 9.148], [-5.591, 3.949, 9.15], [-0.047, 3.17, 10.052], [0.052, 0.747, 10.081], [-5.055, 5.096, 12.254], [0.353, 3.541, 12.247], [-1.965, 5.885, 12.267], [-2.74, 2.726, 12.288], [-0.339, 0.395, 12.295], [2.156, 2.963, 13.817], [-3.27, 4.525, 13.829], [-0.177, 5.328, 13.836], [-6.343, 3.804, 13.846], [-0.895, 2.23, 13.863], [0.894, 1.662, 15.614], [-3.822, 6.371, 15.6], [-1.47, 4.012, 15.622], [1.67, 4.794, 15.618], [-4.594, 3.222, 15.616], [-0.914, 2.201, 17.259], [2.219, 2.99, 17.258], [-3.277, 4.558, 17.259], [-0.139, 5.34, 17.262], [-6.408, 3.774, 17.254], [-0.373, 0.394, 18.961], [-5.082, 5.097, 18.961], [-2.726, 2.748, 18.962], [0.41, 3.531, 18.964], [-1.948, 5.886, 18.962], [-0.915, 2.201, 20.64], [2.223, 2.984, 20.636], [-3.276, 4.561, 20.639], [-0.138, 5.344, 20.636], [-6.407, 3.772, 20.64], [0.893, 1.66, 22.316], [-3.814, 6.366, 22.321], [-1.464, 4.012, 22.308], [1.673, 4.792, 22.308], [-4.598, 3.228, 22.319], [-0.928, 2.208, 24.008], [2.209, 2.99, 24.018], [-3.263, 4.55, 24.017], [-0.127, 5.33, 24.008], [-6.403, 3.781, 24.018], [-0.385, 0.414, 25.661], [-5.064, 5.103, 25.683], [-2.733, 2.741, 25.665], [0.402, 3.514, 25.656], [-1.925, 5.883, 25.66]]}, "structure_relaxed_in_r2scan": {"lattice_angstrom": [[3.921, 3.921, 0.0], [-7.841, 3.921, 0.0], [2.214, 0.623, 42.759]], "species": ["Nb", "Nb", "Nb", "Nb", "Nb", "S", "S", "S", "S", "S", "Si", "Si", "S", "Ge", "Ge", "Ge", "Si", "Si", "Si", "Ge", "Ge", "Ge", "Si", "Si", "Si", "Ge", "Ge", "Ge", "Si", "Si", "Si", "Ge", "Ge", "Ge", "Si", "Si", "Si", "Ge", "Ge", "Ge", "Si", "Si", "Si", "Ge", "Ge", "Ge", "Si", "Si", "Si", "Ge", "Ge", "Ge", "Si", "Si", "Si", "Ge", "Ge", "Ge", "Si", "Si", "S", "S", "S", "S", "S", "Nb", "Nb", "Nb", "Nb", "Nb", "S", "S", "S", "S", "S", "Nb", "Nb", "Nb", "Nb", "Nb", "S", "S", "S", "S", "S", "Nb", "Nb", "Nb", "Nb", "Nb", "S", "S", "S", "S", "S", "Nb", "Nb", "Nb", "Nb", "Nb", "S", "S", "S", "S", "S"], "cartesian_positions_angstrom": [[3.165, 3.204, -15.515], [-0.117, 2.269, -15.498], [-2.416, 4.575, -15.518], [-5.479, 4.047, -15.472], [-3.067, 1.752, -15.457], [-2.891, 6.498, -14.031], [-1.386, 1.021, -13.876], [1.762, 1.866, -13.936], [-0.553, 4.16, -13.951], [-3.739, 3.473, -13.811], [-0.821, 3.91, -11.716], [-3.241, 3.93, -11.651], [-7.432, 3.946, -11.491], [-0.036, 5.862, -10.447], [-0.066, 1.949, -10.38], [-3.882, 5.933, -10.36], [1.937, 2.011, -9.048], [-2.021, 1.884, -8.996], [-1.941, 5.914, -8.967], [-1.953, 3.901, -7.648], [-5.878, 3.967, -7.63], [1.972, 3.899, -7.581], [-3.912, 3.932, -6.247], [0.016, 0.006, -6.224], [-0.007, 3.907, -6.233], [-3.921, 5.881, -4.852], [0.0, 1.96, -4.852], [-3.921, 1.96, -4.852], [-1.96, 1.96, -3.465], [-1.96, 5.881, -3.465], [1.96, 1.96, -3.465], [-1.96, 3.921, -2.079], [-5.881, 3.921, -2.079], [1.96, 3.921, -2.079], [0.0, 0.0, -0.693], [0.0, 3.921, -0.693], [-3.921, 3.921, -0.693], [0.0, 1.96, 0.693], [-3.921, 1.96, 0.693], [-3.921, 5.881, 0.693], [-1.96, 5.881, 2.079], [1.96, 1.96, 2.079], [-1.96, 1.96, 2.079], [-5.881, 3.921, 3.465], [1.96, 3.921, 3.465], [-1.96, 3.921, 3.465], [0.0, 3.921, 4.852], [-3.921, 3.921, 4.852], [0.0, 0.0, 4.852], [-3.975, 1.957, 6.226], [-3.866, 5.882, 6.228], [0.008, 1.961, 6.258], [-2.027, 1.995, 7.589], [-5.806, 5.833, 7.605], [-1.96, 5.888, 7.724], [1.975, 3.922, 8.923], [-2.179, 3.884, 9.085], [-5.63, 3.949, 9.118], [-0.037, 3.177, 10.044], [0.059, 0.745, 10.069], [-5.082, 5.151, 12.202], [0.323, 3.582, 12.237], [-1.998, 5.899, 12.282], [-2.717, 2.762, 12.226], [-0.328, 0.393, 12.277], [2.094, 2.989, 13.808], [-3.394, 4.453, 13.819], [-0.162, 5.474, 13.793], [-6.272, 3.829, 13.816], [-0.888, 2.171, 13.829], [0.882, 1.673, 15.556], [-3.844, 6.379, 15.517], [-1.471, 4.032, 15.516], [1.65, 4.826, 15.53], [-4.62, 3.23, 15.577], [-0.955, 2.208, 17.199], [2.165, 3.046, 17.21], [-3.262, 4.526, 17.213], [-0.136, 5.362, 17.192], [-6.431, 3.794, 17.184], [-0.405, 0.411, 18.871], [-5.099, 5.109, 18.846], [-2.753, 2.761, 18.898], [0.382, 3.539, 18.88], [-1.974, 5.895, 18.869], [-0.916, 2.195, 20.526], [2.216, 2.99, 20.551], [-3.307, 4.599, 20.554], [-0.175, 5.364, 20.543], [-6.435, 3.781, 20.521], [0.882, 1.679, 22.221], [-3.826, 6.38, 22.22], [-1.485, 4.02, 22.21], [1.662, 4.801, 22.172], [-4.632, 3.247, 22.214], [-0.992, 2.182, 23.851], [2.204, 3.045, 23.893], [-3.324, 4.546, 23.875], [-0.083, 5.348, 23.862], [-6.443, 3.8, 23.88], [-0.424, 0.426, 25.594], [-5.084, 5.126, 25.531], [-2.767, 2.749, 25.57], [0.37, 3.518, 25.491], [-1.953, 5.893, 25.51]]}}, {"contact_face": "(0001)", "contact_strains_percent": [-2.9, -6.6], "area_angstrom2": 76.9, "formula": "Ge40Nb45S56Si43", "electron_barrier_eV": 0.24, "hole_barrier_eV": 0.8, "interface_energy_J_per_m2": 0.66, "k_mesh": [6, 2, 1], "largest_force_eV_per_angstrom": 0.107, "relaxation_settled": true, "thickest_mixed_layer_angstrom": 0.2, "contact_atoms": 101, "contact_atoms_over_3.6_angstrom_from_the_semiconductors": 87, "structure_from_the_learned_potential": {"lattice_angstrom": [[3.921, 3.921, 0.0], [-11.762, 7.841, 0.0], [-0.834, -0.412, 43.929]], "species": ["Nb", "Nb", "Nb", "Nb", "Nb", "Nb", "Nb", "Nb", "Nb", "S", "S", "S", "S", "S", "S", "S", "S", "S", "Si", "Si", "Si", "Si", "S", "Ge", "Ge", "Ge", "Ge", "Ge", "Si", "Si", "Si", "Si", "Si", "Ge", "Ge", "Ge", "Ge", "Ge", "Si", "Si", "Si", "Si", "Si", "Ge", "Ge", "Ge", "Ge", "Ge", "Si", "Si", "Si", "Si", "Si", "Ge", "Ge", "Ge", "Ge", "Ge", "Si", "Si", "Si", "Si", "Si", "Ge", "Ge", "Ge", "Ge", "Ge", "Si", "Si", "Si", "Si", "Si", "Ge", "Ge", "Ge", "Ge", "Ge", "Si", "Si", "Si", "Si", "Si", "Ge", "Ge", "Ge", "Ge", "Ge", "Si", "Si", "Si", "Si", "Si", "Ge", "Ge", "Ge", "Ge", "Ge", "S", "Si", "Si", "Si", "Si", "S", "S", "S", "S", "S", "S", "S", "S", "S", "Nb", "Nb", "Nb", "Nb", "Nb", "Nb", "Nb", "Nb", "Nb", "S", "S", "S", "S", "S", "S", "S", "S", "S", "Nb", "Nb", "Nb", "Nb", "Nb", "Nb", "Nb", "Nb", "Nb", "S", "S", "S", "S", "S", "S", "S", "S", "S", "Nb", "Nb", "Nb", "Nb", "Nb", "Nb", "Nb", "Nb", "Nb", "S", "S", "S", "S", "S", "S", "S", "S", "S", "Nb", "Nb", "Nb", "Nb", "Nb", "Nb", "Nb", "Nb", "Nb", "S", "S", "S", "S", "S", "S", "S", "S", "S"], "cartesian_positions_angstrom": [[-4.641, 7.134, -15.565], [-2.421, 4.92, -15.562], [-7.585, 6.352, -15.556], [-5.401, 4.192, -15.539], [-0.254, 2.776, -15.535], [-6.817, 9.339, -15.538], [-9.802, 8.51, -15.534], [2.799, 3.696, -15.523], [0.687, 5.882, -15.499], [-2.815, 6.749, -14.028], [-4.995, 8.942, -14.008], [-0.637, 4.532, -13.933], [-7.198, 11.16, -13.931], [1.533, 2.41, -13.898], [-8.067, 8.03, -13.895], [-5.875, 5.9, -13.879], [-3.698, 3.734, -13.88], [-1.51, 1.519, -13.864], [-0.827, 4.021, -11.742], [-10.944, 7.74, -11.737], [-8.524, 7.76, -11.689], [-3.247, 3.995, -11.672], [-3.862, 7.849, -11.451], [-0.002, 1.964, -10.634], [-7.829, 9.752, -10.469], [-0.023, 5.926, -10.462], [-3.873, 5.924, -10.288], [-7.88, 5.852, -10.293], [1.924, 2.047, -9.134], [-1.93, 1.877, -9.134], [-5.88, 5.891, -8.98], [-5.946, 9.748, -8.965], [-1.896, 5.938, -8.95], [-9.837, 7.887, -7.698], [-1.923, 3.875, -7.694], [1.96, 3.922, -7.643], [-5.869, 3.951, -7.569], [-5.889, 7.825, -7.566], [0.003, 0.008, -6.255], [-3.919, 7.843, -6.212], [-7.89, 7.842, -6.251], [-0.002, 3.913, -6.254], [-3.873, 3.922, -6.25], [0.0, 1.96, -4.852], [-7.841, 5.881, -4.852], [-7.841, 9.802, -4.852], [0.0, 5.881, -4.852], [-3.921, 5.881, -4.852], [-5.881, 9.802, -3.465], [-1.96, 5.881, -3.465], [-5.881, 5.881, -3.465], [1.96, 1.96, -3.465], [-1.96, 1.96, -3.465], [-9.802, 7.841, -2.079], [-5.881, 3.921, -2.079], [-5.881, 7.841, -2.079], [1.96, 3.921, -2.079], [-1.96, 3.921, -2.079], [-3.921, 7.841, -0.693], [0.0, 3.921, -0.693], [-3.921, 3.921, -0.693], [-7.841, 7.841, -0.693], [0.0, 0.0, -0.693], [-7.841, 5.881, 0.693], [0.0, 5.881, 0.693], [-3.921, 5.881, 0.693], [-7.841, 9.802, 0.693], [0.0, 1.96, 0.693], [-1.96, 5.881, 2.079], [1.96, 1.96, 2.079], [-1.96, 1.96, 2.079], [-5.881, 5.881, 2.079], [-5.881, 9.802, 2.079], [-5.881, 3.921, 3.465], [1.96, 3.921, 3.465], [-1.96, 3.921, 3.465], [-5.881, 7.841, 3.465], [-9.802, 7.841, 3.465], [0.0, 3.921, 4.852], [-7.841, 7.841, 4.852], [0.0, 0.0, 4.852], [-3.921, 3.921, 4.852], [-3.921, 7.841, 4.852], [-0.028, 5.881, 6.204], [-7.84, 9.8, 6.246], [0.047, 1.942, 6.28], [-3.898, 5.878, 6.2], [-7.883, 5.898, 6.284], [-2.002, 1.902, 7.563], [-5.836, 5.944, 7.572], [-1.968, 5.88, 7.612], [-5.959, 9.837, 7.729], [-9.721, 9.772, 7.729], [-5.856, 3.966, 8.91], [-1.998, 3.871, 8.913], [1.922, 3.94, 9.066], [-5.836, 7.83, 9.072], [-9.803, 7.844, 9.23], [-3.931, 3.84, 10.065], [-0.065, 3.244, 10.285], [-3.848, 8.525, 10.298], [-7.743, 7.028, 10.343], [-0.096, 0.821, 10.348], [0.197, 3.702, 12.494], [-9.353, 9.353, 12.481], [-1.971, 5.879, 12.499], [-4.102, 8.072, 12.509], [-6.324, 10.231, 12.514], [-7.231, 7.203, 12.539], [-0.604, 0.64, 12.545], [-5.013, 4.998, 12.621], [-2.82, 2.819, 12.642], [1.968, 3.237, 14.115], [-7.607, 8.964, 14.14], [-5.414, 6.818, 14.152], [-8.497, 5.891, 14.148], [-0.259, 5.407, 14.156], [-10.612, 8.098, 14.152], [-2.423, 7.595, 14.173], [-0.989, 2.426, 14.175], [-3.21, 4.645, 14.184], [-5.847, 8.539, 16.025], [-6.712, 5.486, 16.016], [-8.022, 10.711, 16.012], [-8.884, 7.655, 16.024], [1.57, 5.036, 16.008], [0.714, 1.994, 16.029], [-4.54, 3.287, 16.004], [-1.483, 4.16, 16.027], [-3.684, 6.354, 16.027], [-7.6, 8.948, 17.736], [-8.477, 5.892, 17.74], [1.986, 3.283, 17.738], [-10.653, 8.072, 17.738], [-0.194, 5.459, 17.729], [-1.069, 2.399, 17.738], [-2.375, 7.636, 17.73], [-3.259, 4.578, 17.73], [-5.433, 6.77, 17.743], [-7.186, 7.182, 19.525], [-4.134, 8.052, 19.522], [-9.362, 9.357, 19.524], [-6.314, 10.229, 19.525], [0.222, 3.695, 19.518], [-0.648, 0.645, 19.523], [-1.96, 5.871, 19.516], [-2.829, 2.823, 19.516], [-5.009, 5.0, 19.519], [-7.6, 8.944, 21.279], [-8.47, 5.895, 21.277], [1.984, 3.282, 21.273], [-10.65, 8.073, 21.276], [-0.195, 5.46, 21.27], [-1.066, 2.411, 21.27], [-2.372, 7.637, 21.276], [-3.244, 4.588, 21.272], [-5.421, 6.766, 21.277], [-5.833, 8.528, 23.032], [-6.704, 5.48, 23.033], [-8.017, 10.708, 23.027], [-8.886, 7.655, 23.03], [1.57, 5.044, 23.024], [0.698, 1.995, 23.025], [-4.528, 3.299, 23.028], [-1.479, 4.17, 23.023], [-3.656, 6.349, 23.031], [-7.602, 8.955, 24.807], [-8.469, 5.894, 24.82], [1.981, 3.28, 24.813], [-10.644, 8.077, 24.81], [-0.196, 5.455, 24.81], [-1.063, 2.412, 24.81], [-2.37, 7.633, 24.819], [-3.23, 4.589, 24.81], [-5.408, 6.779, 24.821], [-7.184, 7.203, 26.522], [-4.117, 8.058, 26.544], [-9.37, 9.367, 26.522], [-6.315, 10.23, 26.533], [0.219, 3.7, 26.537], [-0.644, 0.642, 26.523], [-1.947, 5.869, 26.54], [-2.825, 2.803, 26.519], [-4.99, 5.001, 26.52]]}, "structure_relaxed_in_r2scan": {"lattice_angstrom": [[3.921, 3.921, 0.0], [-11.762, 7.841, 0.0], [-0.821, -0.362, 43.761]], "species": ["Nb", "Nb", "Nb", "Nb", "Nb", "Nb", "Nb", "Nb", "Nb", "S", "S", "S", "S", "S", "S", "S", "S", "S", "Si", "Si", "Si", "Si", "S", "Ge", "Ge", "Ge", "Ge", "Ge", "Si", "Si", "Si", "Si", "Si", "Ge", "Ge", "Ge", "Ge", "Ge", "Si", "Si", "Si", "Si", "Si", "Ge", "Ge", "Ge", "Ge", "Ge", "Si", "Si", "Si", "Si", "Si", "Ge", "Ge", "Ge", "Ge", "Ge", "Si", "Si", "Si", "Si", "Si", "Ge", "Ge", "Ge", "Ge", "Ge", "Si", "Si", "Si", "Si", "Si", "Ge", "Ge", "Ge", "Ge", "Ge", "Si", "Si", "Si", "Si", "Si", "Ge", "Ge", "Ge", "Ge", "Ge", "Si", "Si", "Si", "Si", "Si", "Ge", "Ge", "Ge", "Ge", "Ge", "S", "Si", "Si", "Si", "Si", "S", "S", "S", "S", "S", "S", "S", "S", "S", "Nb", "Nb", "Nb", "Nb", "Nb", "Nb", "Nb", "Nb", "Nb", "S", "S", "S", "S", "S", "S", "S", "S", "S", "Nb", "Nb", "Nb", "Nb", "Nb", "Nb", "Nb", "Nb", "Nb", "S", "S", "S", "S", "S", "S", "S", "S", "S", "Nb", "Nb", "Nb", "Nb", "Nb", "Nb", "Nb", "Nb", "Nb", "S", "S", "S", "S", "S", "S", "S", "S", "S", "Nb", "Nb", "Nb", "Nb", "Nb", "Nb", "Nb", "Nb", "Nb", "S", "S", "S", "S", "S", "S", "S", "S", "S"], "cartesian_positions_angstrom": [[-4.673, 7.06, -15.555], [-2.486, 4.838, -15.538], [-7.562, 6.355, -15.535], [-5.37, 4.18, -15.514], [-0.275, 2.669, -15.505], [-6.83, 9.264, -15.539], [-9.802, 8.487, -15.506], [2.799, 3.646, -15.506], [0.745, 5.872, -15.477], [-2.818, 6.699, -14.034], [-4.999, 8.908, -14.022], [-0.645, 4.494, -13.926], [-7.188, 11.119, -13.899], [1.525, 2.369, -13.864], [-8.072, 8.002, -13.839], [-5.882, 5.859, -13.832], [-3.704, 3.689, -13.807], [-1.512, 1.457, -13.808], [-0.828, 4.034, -11.722], [-10.961, 7.768, -11.716], [-8.541, 7.772, -11.644], [-3.244, 4.012, -11.627], [-3.781, 7.858, -11.477], [-0.014, 1.981, -10.594], [-7.834, 9.771, -10.452], [-0.019, 5.933, -10.44], [-3.877, 5.954, -10.285], [-7.89, 5.839, -10.293], [1.927, 2.061, -9.103], [-1.938, 1.882, -9.091], [-5.888, 5.907, -8.984], [-5.943, 9.741, -8.955], [-1.907, 5.94, -8.942], [-9.834, 7.885, -7.702], [-1.929, 3.887, -7.683], [1.963, 3.927, -7.611], [-5.872, 3.96, -7.575], [-5.887, 7.826, -7.556], [0.009, 0.007, -6.247], [-3.915, 7.844, -6.209], [-7.885, 7.84, -6.248], [-0.004, 3.913, -6.244], [-3.883, 3.924, -6.246], [0.0, 1.96, -4.852], [-7.841, 5.881, -4.852], [-7.841, 9.802, -4.852], [0.0, 5.881, -4.852], [-3.921, 5.881, -4.852], [-5.881, 9.802, -3.465], [-1.96, 5.881, -3.465], [-5.881, 5.881, -3.465], [1.96, 1.96, -3.465], [-1.96, 1.96, -3.465], [-9.802, 7.841, -2.079], [-5.881, 3.921, -2.079], [-5.881, 7.841, -2.079], [1.96, 3.921, -2.079], [-1.96, 3.921, -2.079], [-3.921, 7.841, -0.693], [0.0, 3.921, -0.693], [-3.921, 3.921, -0.693], [-7.841, 7.841, -0.693], [0.0, 0.0, -0.693], [-7.841, 5.881, 0.693], [0.0, 5.881, 0.693], [-3.921, 5.881, 0.693], [-7.841, 9.802, 0.693], [0.0, 1.96, 0.693], [-1.96, 5.881, 2.079], [1.96, 1.96, 2.079], [-1.96, 1.96, 2.079], [-5.881, 5.881, 2.079], [-5.881, 9.802, 2.079], [-5.881, 3.921, 3.465], [1.96, 3.921, 3.465], [-1.96, 3.921, 3.465], [-5.881, 7.841, 3.465], [-9.802, 7.841, 3.465], [0.0, 3.921, 4.852], [-7.841, 7.841, 4.852], [0.0, 0.0, 4.852], [-3.921, 3.921, 4.852], [-3.921, 7.841, 4.852], [-0.036, 5.881, 6.212], [-7.848, 9.8, 6.232], [0.034, 1.944, 6.284], [-3.904, 5.88, 6.202], [-7.883, 5.899, 6.297], [-2.009, 1.908, 7.571], [-5.833, 5.942, 7.582], [-1.981, 5.889, 7.624], [-5.974, 9.834, 7.719], [-9.73, 9.782, 7.71], [-5.842, 3.974, 8.932], [-2.029, 3.874, 8.922], [1.913, 3.938, 9.072], [-5.854, 7.835, 9.082], [-9.822, 7.855, 9.217], [-3.935, 3.797, 10.114], [-0.088, 3.241, 10.27], [-3.858, 8.542, 10.288], [-7.773, 7.043, 10.356], [-0.11, 0.823, 10.364], [0.218, 3.7, 12.461], [-9.314, 9.349, 12.466], [-1.955, 5.882, 12.496], [-4.098, 8.071, 12.494], [-6.304, 10.239, 12.526], [-7.216, 7.186, 12.552], [-0.587, 0.641, 12.579], [-5.002, 4.996, 12.673], [-2.797, 2.814, 12.695], [1.954, 3.17, 14.136], [-7.578, 8.961, 14.162], [-5.368, 6.824, 14.194], [-8.501, 5.877, 14.167], [-0.28, 5.36, 14.176], [-10.53, 8.123, 14.167], [-2.45, 7.574, 14.193], [-0.934, 2.483, 14.193], [-3.159, 4.67, 14.213], [-5.826, 8.541, 16.016], [-6.687, 5.489, 15.954], [-8.005, 10.718, 15.945], [-8.867, 7.657, 16.008], [1.59, 5.042, 15.923], [0.736, 2.003, 16.028], [-4.528, 3.284, 15.941], [-1.465, 4.157, 16.046], [-3.67, 6.356, 16.028], [-7.569, 8.971, 17.719], [-8.438, 5.904, 17.727], [2.055, 3.337, 17.731], [-10.687, 8.038, 17.711], [-0.109, 5.512, 17.724], [-1.097, 2.337, 17.704], [-2.335, 7.693, 17.726], [-3.3, 4.536, 17.692], [-5.443, 6.748, 17.725], [-7.177, 7.192, 19.471], [-4.124, 8.046, 19.473], [-9.362, 9.367, 19.443], [-6.294, 10.227, 19.489], [0.227, 3.696, 19.434], [-0.632, 0.637, 19.508], [-1.951, 5.872, 19.437], [-2.808, 2.824, 19.487], [-4.996, 5.003, 19.485], [-7.628, 8.926, 21.212], [-8.43, 5.911, 21.216], [1.96, 3.265, 21.224], [-10.597, 8.099, 21.212], [-0.195, 5.456, 21.206], [-1.033, 2.425, 21.215], [-2.352, 7.637, 21.214], [-3.23, 4.585, 21.207], [-5.427, 6.746, 21.223], [-5.832, 8.534, 22.924], [-6.69, 5.474, 23.0], [-8.014, 10.718, 22.926], [-8.868, 7.655, 22.987], [1.575, 5.056, 22.954], [0.712, 1.991, 22.974], [-4.51, 3.304, 22.978], [-1.465, 4.17, 22.939], [-3.65, 6.344, 22.937], [-7.545, 9.004, 24.703], [-8.529, 5.855, 24.698], [2.002, 3.298, 24.714], [-10.681, 8.027, 24.695], [-0.223, 5.414, 24.7], [-1.044, 2.431, 24.714], [-2.405, 7.553, 24.699], [-3.16, 4.62, 24.721], [-5.343, 6.837, 24.731], [-7.179, 7.206, 26.38], [-4.105, 8.064, 26.482], [-9.367, 9.362, 26.393], [-6.309, 10.226, 26.482], [0.222, 3.699, 26.471], [-0.636, 0.644, 26.431], [-1.945, 5.867, 26.499], [-2.822, 2.803, 26.407], [-4.983, 5.001, 26.377]]}}], "notes_on_the_results": {"notes": ["at hole barriers under 0.13 eV the Fermi level is inside r²SCAN's own valence band, whose holes may hold the barrier up", "the search could add or remove atoms at the chemical potentials given, as if from a reservoir, and the interface energy includes what that gained; had the two crystals been their only source, with pure elements left over, the same cells would give 1.74 J/m², or less if those elements reacted in turn"]}, "run_times": ["structure search with the learned potential PET-MAD, 2 runs (105 to 184 atoms): 691 to 940 s each on 16 vCPUs (AMD EPYC).", "r²SCAN relaxation in our DFT code, 2 runs (105 to 184 atoms): 552 to 657 s each on 16 vCPUs (Intel Xeon).", "r²SCAN single point in our DFT code (105 atoms): 485 s on 16 vCPUs (Intel Xeon).", "r²SCAN single point in our DFT code (184 atoms): 325 s on 16 vCPUs (Intel Xeon)."]}